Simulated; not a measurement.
{"formula": "NiPdF6", "space_group": "R-3", "property": "vacancy", "of": {"defect": "Ni vacancy", "charge": 0}, "method": {"name": "r²SCAN+U (U = 2.4 eV on Ni) supercell, relaxed in a fixed cell", "program": "dft", "known_error": ""}, "notes": ["It is in a ferromagnetic supercell of 104 atoms that repeats every 11.1 Å.", "With a U, the energy of elemental Ni has a shift that is fitted to measured formation enthalpies.", "In the compound the chemical potential of Ni is at most its element's, and wherever it is lower, the vacancy costs less by as much.", "Only the neutral defect was calculated, though in a crystal with a gap a charged one may cost less.", "The remaining notes are on the crystal's structure and ground state.", "In our tests on five chlorides and bromides, the gap in r²SCAN with a U was up to 1.5 eV too narrow. We have tested no fluoride, whose gap may be several eV too narrow.", "r²SCAN+U can choose the wrong magnetic order, or give one to a crystal that really has none."], "caution": "Some of these results are doubtful; see the notes after them.", "structure": {"cell": {"a": 4.897, "c": 13.543}, "sites": [["Ni", "3a", 0, 0, 0], ["Pd", "3b", 0, 0, 0.5], ["F", "18f", -0.0077, 0.3449, 0.751]], "relaxed_in": "r²SCAN+U (U = 2.4 eV on Ni)", "starting_structure": "a calculated one from the Materials Cloud three-dimensional crystals database, as copied in the data set Massive Atomic Diversity"}, "values": {"formation_energy_with_its_atom_put_in_its_element_eV": 7.83, "element_as": "Ni's fitted energy", "change_of_net_moment_muB": 0.0}, "ground_state": {"method": "r²SCAN+U", "program": "dft", "energy_above_hull_meV_per_atom": 0, "magnetic_order": "ferromagnetic"}, "notes_on_the_results": {"notes": ["Relaxing moves the nearest atoms: 6 F by 0.03 Å outwards.", "The crystal's gap in r²SCAN+U is 2.14 eV, and the vacancy leaves 2.0 empty states about 0.2 eV above the valence band. Its filled levels lie up to about 0.1 eV above the valence band.", "If Ni's charge in the crystal is +2, as was assumed, its vacancy leaves two holes. A U can hold them on single atoms, so relaxations were started with them on chosen atoms, and with none chosen. In the lowest, no single atom with a U takes up much of them. Every start ended in that state. No start put a lone hole on a single anion. Other placements may be lower.", "A learned potential (PET-OMat) gave DFT its first guess, and found no other low minimum by pushing the atoms around this vacancy. Two further starting structures for DFT had a new bond between two of the vacancy's anions. Those gave no clearly lower form."]}, "run_times": {"this_property": ["The learned potential PET-OMat, relaxations of a supercell with a vacancy (103 atoms, 1 defect position): 92 s on 16 vCPUs (AMD EPYC).", "r²SCAN+U relaxation in a fixed cell, 7 runs (2×2×2 k-mesh, spin-polarised): from 49 s (104 atoms, 4 steps) to 5.3 min (103 atoms, 9 steps) on 16 vCPUs (AMD EPYC), summing to 23 min.", "r²SCAN+U single point (8 atoms, 104 k-points, spin-polarised): 19 s on 4 vCPUs (AMD EPYC).", "r²SCAN+U single point, 2 runs (spin-polarised): 17 s (8 atoms, 351 k-points) and 47 s (103 atoms, 3×3×3 k-mesh) on 16 vCPUs (AMD EPYC).", "Together these used 6.8 vCPU-hours.", "Its runs, timed or not, include those on the perfect crystal, but not any shared ones behind its element's energy."]}}